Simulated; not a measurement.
{"formula": "Pd3Si", "space_group": "Pnma", "property": "relaxed structure and ground state", "method": {"name": "rVV10", "program": "VASP 6.6.1", "in_general": "The crystal is relaxed with density functional theory in VASP, a plane-wave PAW code, using rVV10, a nonlocal van der Waals functional, with spin. DFT starts from a learned potential's guess (PET-MAD or PET-OMat) where that lies near the starting structure, and from the starting structure too where the guess goes far. A few collinear magnetic orders are tried wherever a moment survives, and the relaxation keeps the starting symmetry unless such an order lowers it. All this is at 0 K, for perfectly ordered crystals, without zero-point energy, spin–orbit coupling or a Hubbard U. VASP gives the energies, forces and stresses, and our own optimiser moves the atoms and the cell, with the stress corrected for the finite cutoff."}, "values": {"volume_Å3_per_atom": 15.19, "density_g_per_cm3": 9.49, "formation_energy_eV_per_atom": -0.526, "band_gap_eV": 0.0, "magnetic_order": "none"}, "structure": {"cell": {"a": 5.915, "b": 7.671, "c": 5.357}, "sites": [["Pd", "4c", 0.0065, 0.25, 0.0983], ["Pd", "8d", 0.179, 0.0521, 0.6763], ["Si", "4c", 0.3939, 0.25, 0.9688]], "relaxed_in": "rVV10", "starting_structure": "a calculated one from the Materials Project", "before_relaxation": {"space_group": "Pnma", "cell": {"a": 5.823, "b": 7.556, "c": 5.292}, "sites": [["Pd", "4c", 0.0054, 0.25, 0.0965], ["Pd", "8d", 0.1783, 0.0521, 0.6769], ["Si", "4c", 0.394, 0.25, 0.9701]]}}, "notes_on_the_results": {"notes": ["Relaxed Pd₃Si: space group Pnma, 16 atoms in the primitive cell, 15.19 Å³ per atom, 9.49 g/cm³", "Neighbours: Pd1 has 2 Si at 2.39 and 2.41 Å (123° apart) and 8 Pd at 2.83 to 3.00 Å. Pd2 has 3 Si (1 at 2.40, 1 at 2.52 and 1 at 2.61 Å) and 10 Pd at 2.83 to 3.06 Å. Si has 8 Pd at 2.39 to 2.61 Å. The shortest Si–Si distance is 3.77 Å.", "DFT ends in this structure both from the starting structure and from a learned potential's guess.", "Formation energy: −0.526 eV per atom, from fcc Pd (space group Fm-3m, ferromagnetic in rVV10, unlike the real metal) and Si (space group Fd-3m).", "Magnetism: no moments. No lower state came from starting with parallel spins.", "Band gap (rVV10): none, so it is a metal. Its electrons could fill whole bands, but these overlap the next by at least 0.70 eV. The density of states at the Fermi level, averaged over about 0.1 eV, is 0.23 per eV per atom."]}, "run_times": {"this_calculation": ["VASP, rVV10 single point, 6 runs (16 atoms): from 86 s (24 k-points, spin-polarised, light settings) to 3.2 min (128 k-points) on 32 vCPUs, summing to 13 min.", "The learned potential PET-OMat, finite-difference Hessian to precondition DFT's relaxation, 3 runs (16 atoms): 8 to 13 s each on 4 vCPUs (AMD EPYC), summing to 30 s.", "VASP, rVV10 relaxation, 3 runs (16 atoms): from 5.2 min (90 k-points, 3 steps) to 15 min (80 k-points, 9 steps) on 32 vCPUs, summing to 26 min.", "VASP, rVV10 single point with band energies (16 atoms, 200 k-points, bands at 437 k-points): 14 min on 32 vCPUs (AMD EPYC).", "Together these used 29 vCPU-hours."]}}